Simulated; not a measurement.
{"material": "YAu on H-terminated diamond(110)", "family": "contacts to diamond", "design": {"semiconductor": "diamond", "face": "(110)", "contact": "YAu", "termination": "H"}, "name": "YAu on H-terminated diamond(110)", "semiconductor": "diamond", "semiconductor_face": "(110)", "contact": "YAu", "contact_structure": "relaxed from COD 1510318", "contact_space_group": "Pm-3m", "spin": "none, so any magnetic order is left out", "terminating_element": "H", "segregated_element": null, "method": "Periodic cells of alternating semiconductor and contact, each with two interfaces and its own orientation of the contact, which takes the strain. The learned potential PET-MAD chose each cell's endings and arrangement. Our DFT code then relaxed all but the semiconductor's middle in r²SCAN (PAW, 480 eV). A barrier joins r²SCAN's Fermi level to the bulk's HSE06 band edges through the electrostatic potential in that middle, with spin–orbit coupling in the valence edge. It and the interface energy are means of the cell's two interfaces. The interface energy is against the bulk semiconductor and the strained contact, whose strain energy is the learned potential's, at the chemical potentials given, which are in the middle of any range that is left free, and against the pure element for any added atoms. That with no reservoir has each cell at the potentials that favour it least, of those that the two crystals allow. A relaxation has settled once its forces are under 0.12 eV/Å and the next step promises under 0.03 eV, or once they are under 0.35 eV/Å and two steps have gained under 0.03 eV.", "check_against_measurements": {"summary": "This method failed its comparison with measurements on such contacts. Against published hole barriers of 38 contacts on bare or terminated diamond, it was 0.62 eV off (root mean square), and 0.31 eV too high on average. The difference between two contacts or terminations was 0.66 eV off, which ties with the 0.67 eV of predicting none. Compounds and interface energies are unchecked. That comparison came before terminated faces were made to keep their order, and a rerun of most of those cases was no better. The calculated gap is 5.30 eV, against a measured 5.47 (as quoted by Baumann and Nemanich, Journal of Applied Physics 83, 2072, 1998). So these values are this method's, and aren't known to be a real contact's.", "properties": {}}, "notes": ["every interface is clean and at 0 K; the search lets the outer 3 to 4 Å of each crystal mix, which for a reactive metal can take up most or all of the contact, as that may be only 11 Å thick", "the search is short and can miss the lowest arrangement, and the barriers have no image lowering or band bending", "the k-mesh is shifted to leave out the zone's centre, so states at a band's very edge aren't sampled; a negative barrier means that the Fermi level lies in the band, and its size is rough", "VASP supplied the band edges' small steps from the k-mesh to the true extrema, and the spin–orbit shift", "each face has one terminating atom for each of its outer atoms, and the search favoured arrangements that keep that layer on it under the contact"], "caution": "Some of these results are doubtful; see the notes after them.", "electron_barrier_eV": 4.47, "hole_barrier_eV": 0.83, "hse06_band_gap_eV": 5.3, "interface_energy_J_per_m2": 0.18, "interface_energy_with_no_reservoir_J_per_m2": 0.39, "values_are": "means over the cells", "cells_without_a_result": 0, "barrier_standard_error_eV": 0.2, "barrier_standard_error_is": "from these cells' scatter", "chemical_potentials_against_the_elements_eV": {"C": 0.0, "Y": -0.94, "Au": -0.94}, "cells": [{"contact_face": "(110)", "contact_strains_percent": [-0.7, -0.7], "area_angstrom2": 35.9, "formula": "C104H16Au12Y12", "electron_barrier_eV": 4.23, "hole_barrier_eV": 1.07, "interface_energy_J_per_m2": 0.13, "k_mesh": [6, 6, 1], "largest_force_eV_per_angstrom": 0.21, "relaxation_settled": true, "thickest_mixed_layer_angstrom": 0.0, "contact_atoms": 24, "contact_atoms_over_3.6_angstrom_from_the_semiconductors": 24, "structure_from_the_learned_potential": {"lattice_angstrom": [[5.035, 3.561, 0.0], [-5.035, 3.561, 0.0], [-0.06, 0.006, 35.839]], "species": ["Y", "Y", "Au", "Au", "Au", "Au", "Y", "Y", "H", "H", "H", "H", "H", "H", "H", "H", "C", "C", "C", "C", "C", "C", "C", "C", "C", "C", "C", "C", "C", "C", "C", "C", "C", "C", "C", "C", "C", "C", "C", "C", "C", "C", "C", "C", "C", "C", "C", "C", "C", "C", "C", "C", "C", "C", "C", "C", "C", "C", "C", "C", "C", "C", "C", "C", "C", "C", "C", "C", "C", "C", "C", "C", "C", "C", "C", "C", "C", "C", "C", "C", "C", "C", "C", "C", "C", "C", "C", "C", "C", "C", "C", "C", "C", "C", "C", "C", "C", "C", "C", "C", "C", "C", "C", "C", "C", "C", "C", "C", "C", "C", "C", "C", "C", "C", "C", "C", "C", "C", "C", "C", "H", "H", "H", "H", "H", "H", "H", "H", "Y", "Y", "Au", "Au", "Au", "Au", "Y", "Y", "Y", "Y", "Au", "Au", "Y", "Y", "Au", "Au"], "cartesian_positions_angstrom": [[-1.777, 3.837, -14.727], [3.261, 3.837, -14.734], [0.74, 5.618, -14.486], [0.74, 2.062, -14.485], [-1.779, 2.056, -12.393], [-1.779, 5.62, -12.393], [-4.293, 3.837, -12.05], [0.742, 3.838, -12.049], [2.522, 2.987, -9.077], [-0.008, 2.972, -9.063], [-2.516, 2.987, -9.075], [-1.258, 5.023, -9.073], [-1.258, 1.464, -9.071], [1.27, 5.032, -9.06], [-0.007, 6.535, -9.062], [1.267, 1.474, -9.061], [-0.001, 3.58, -8.146], [2.521, 3.575, -8.153], [-2.517, 3.577, -8.152], [-1.259, 4.433, -8.152], [1.262, 4.426, -8.142], [3.776, 4.434, -8.15], [-0.001, 0.02, -8.144], [-3.776, 4.43, -8.143], [0.001, 2.664, -6.921], [1.259, 5.345, -6.92], [2.519, 2.664, -6.923], [1.26, 1.784, -6.919], [-2.517, 2.664, -6.923], [-1.257, 5.344, -6.922], [0.001, 6.225, -6.919], [-1.258, 1.784, -6.92], [2.516, 3.559, -5.665], [-0.0, -0.001, -5.663], [-3.777, 4.452, -5.662], [-2.518, 3.558, -5.665], [-1.259, 4.451, -5.664], [-0.0, 3.558, -5.663], [1.258, 4.452, -5.661], [3.776, 4.452, -5.662], [2.519, 2.671, -4.406], [-0.001, 6.231, -4.406], [1.26, 1.782, -4.404], [-1.258, 1.782, -4.404], [1.258, 5.343, -4.404], [-1.259, 5.34, -4.406], [-2.517, 2.67, -4.406], [0.001, 2.67, -4.405], [-2.518, 3.561, -3.147], [1.259, 4.451, -3.147], [0.0, 0.0, -3.147], [-1.259, 4.451, -3.147], [0.0, 3.561, -3.147], [-1.259, 0.89, -3.147], [2.518, 3.561, -3.147], [1.259, 0.89, -3.147], [-1.259, 5.341, -1.888], [-2.518, 2.67, -1.888], [1.259, 1.78, -1.888], [0.0, 6.231, -1.888], [1.259, 5.341, -1.888], [0.0, 2.67, -1.888], [-1.259, 1.78, -1.888], [2.518, 2.67, -1.888], [0.0, 0.0, -0.629], [-1.259, 4.451, -0.629], [2.518, 3.561, -0.629], [1.259, 0.89, -0.629], [-2.518, 3.561, -0.629], [1.259, 4.451, -0.629], [0.0, 3.561, -0.629], [-1.259, 0.89, -0.629], [1.259, 1.78, 0.629], [0.0, 6.231, 0.629], [-1.259, 1.78, 0.629], [2.518, 2.67, 0.629], [-1.259, 5.341, 0.629], [-2.518, 2.67, 0.629], [1.259, 5.341, 0.629], [0.0, 2.67, 0.629], [2.518, 3.561, 1.888], [1.259, 0.89, 1.888], [0.0, 3.561, 1.888], [-1.259, 0.89, 1.888], [0.0, 0.0, 1.888], [-1.259, 4.451, 1.888], [-2.518, 3.561, 1.888], [1.259, 4.451, 1.888], [-1.259, 1.78, 3.147], [2.518, 2.67, 3.147], [1.259, 5.341, 3.147], [0.0, 2.67, 3.147], [1.259, 1.78, 3.147], [0.0, 6.231, 3.147], [-1.259, 5.341, 3.147], [-2.518, 2.67, 3.147], [3.766, 4.451, 4.406], [1.254, 4.451, 4.404], [-0.007, 3.563, 4.405], [-2.523, 3.561, 4.406], [-3.784, 4.45, 4.405], [-1.266, 4.452, 4.405], [2.51, 3.56, 4.404], [-0.01, 0.001, 4.407], [-2.528, 2.663, 5.66], [-1.267, 1.787, 5.662], [1.253, 1.785, 5.663], [1.248, 5.343, 5.663], [2.511, 2.669, 5.662], [-0.007, 2.666, 5.661], [-1.267, 5.347, 5.662], [-0.008, 6.228, 5.666], [-2.526, 3.579, 6.885], [-1.264, 4.43, 6.886], [3.769, 4.433, 6.888], [-3.784, 4.435, 6.895], [2.506, 3.585, 6.889], [-0.007, 0.019, 6.896], [1.247, 4.436, 6.896], [-0.007, 3.574, 6.894], [-2.536, 2.976, 7.806], [2.498, 2.982, 7.81], [-1.257, 5.033, 7.806], [1.248, 1.46, 7.819], [-1.264, 1.471, 7.81], [1.248, 5.017, 7.823], [-0.006, 2.989, 7.821], [-0.008, 6.55, 7.819], [-1.831, 3.863, 10.784], [3.205, 3.863, 10.82], [0.684, 2.084, 11.14], [0.684, 5.645, 11.14], [-1.831, 2.177, 13.236], [-1.831, 5.546, 13.237], [-4.399, 3.862, 13.476], [0.734, 3.862, 13.477], [-1.835, 3.852, 15.948], [3.201, 3.852, 15.986], [0.68, 2.074, 16.134], [0.68, 5.635, 16.135], [-4.341, 3.851, 18.619], [0.676, 3.851, 18.62], [-1.832, 2.065, 18.455], [-1.832, 5.636, 18.454]]}, "structure_relaxed_in_r2scan": {"lattice_angstrom": [[5.035, 3.561, 0.0], [-5.035, 3.561, 0.0], [-0.046, -0.009, 35.676]], "species": ["Y", "Y", "Au", "Au", "Au", "Au", "Y", "Y", "H", "H", "H", "H", "H", "H", "H", "H", "C", "C", "C", "C", "C", "C", "C", "C", "C", "C", "C", "C", "C", "C", "C", "C", "C", "C", "C", "C", "C", "C", "C", "C", "C", "C", "C", "C", "C", "C", "C", "C", "C", "C", "C", "C", "C", "C", "C", "C", "C", "C", "C", "C", "C", "C", "C", "C", "C", "C", "C", "C", "C", "C", "C", "C", "C", "C", "C", "C", "C", "C", "C", "C", "C", "C", "C", "C", "C", "C", "C", "C", "C", "C", "C", "C", "C", "C", "C", "C", "C", "C", "C", "C", "C", "C", "C", "C", "C", "C", "C", "C", "C", "C", "C", "C", "C", "C", "C", "C", "C", "C", "C", "C", "H", "H", "H", "H", "H", "H", "H", "H", "Y", "Y", "Au", "Au", "Au", "Au", "Y", "Y", "Y", "Y", "Au", "Au", "Y", "Y", "Au", "Au"], "cartesian_positions_angstrom": [[-1.791, 3.866, -14.628], [3.246, 3.866, -14.638], [0.727, 5.645, -14.308], [0.727, 2.088, -14.307], [-1.79, 2.081, -12.301], [-1.79, 5.653, -12.301], [-4.302, 3.868, -11.89], [0.722, 3.868, -11.889], [2.537, 2.982, -9.078], [-0.013, 2.978, -9.075], [-2.502, 2.977, -9.075], [-1.261, 5.02, -9.077], [-1.258, 1.469, -9.077], [1.288, 5.036, -9.075], [-0.015, 6.537, -9.076], [1.279, 1.475, -9.074], [0.006, 3.583, -8.158], [2.529, 3.573, -8.156], [-2.511, 3.572, -8.156], [-1.256, 4.432, -8.155], [1.271, 4.429, -8.158], [3.781, 4.437, -8.158], [0.004, 0.02, -8.159], [-3.768, 4.43, -8.158], [0.008, 2.67, -6.927], [1.267, 5.342, -6.927], [2.524, 2.665, -6.924], [1.265, 1.781, -6.927], [-2.51, 2.666, -6.922], [-1.251, 5.345, -6.928], [0.008, 6.229, -6.928], [-1.25, 1.784, -6.924], [2.526, 3.558, -5.663], [0.007, -0.0, -5.664], [-3.768, 4.45, -5.664], [-2.508, 3.561, -5.662], [-1.251, 4.454, -5.666], [0.006, 3.559, -5.662], [1.266, 4.448, -5.664], [3.783, 4.452, -5.663], [2.524, 2.669, -4.405], [0.007, 6.23, -4.405], [1.265, 1.78, -4.406], [-1.252, 1.78, -4.405], [1.265, 5.339, -4.406], [-1.252, 5.34, -4.406], [-2.512, 2.669, -4.405], [0.006, 2.67, -4.404], [-2.518, 3.561, -3.147], [1.259, 4.451, -3.147], [0.0, 0.0, -3.147], [-1.259, 4.451, -3.147], [0.0, 3.561, -3.147], [-1.259, 0.89, -3.147], [2.518, 3.561, -3.147], [1.259, 0.89, -3.147], [-1.259, 5.341, -1.888], [-2.518, 2.67, -1.888], [1.259, 1.78, -1.888], [0.0, 6.231, -1.888], [1.259, 5.341, -1.888], [0.0, 2.67, -1.888], [-1.259, 1.78, -1.888], [2.518, 2.67, -1.888], [0.0, 0.0, -0.629], [-1.259, 4.451, -0.629], [2.518, 3.561, -0.629], [1.259, 0.89, -0.629], [-2.518, 3.561, -0.629], [1.259, 4.451, -0.629], [0.0, 3.561, -0.629], [-1.259, 0.89, -0.629], [1.259, 1.78, 0.629], [0.0, 6.231, 0.629], [-1.259, 1.78, 0.629], [2.518, 2.67, 0.629], [-1.259, 5.341, 0.629], [-2.518, 2.67, 0.629], [1.259, 5.341, 0.629], [0.0, 2.67, 0.629], [2.518, 3.561, 1.888], [1.259, 0.89, 1.888], [0.0, 3.561, 1.888], [-1.259, 0.89, 1.888], [0.0, 0.0, 1.888], [-1.259, 4.451, 1.888], [-2.518, 3.561, 1.888], [1.259, 4.451, 1.888], [-1.259, 1.78, 3.147], [2.518, 2.67, 3.147], [1.259, 5.341, 3.147], [0.0, 2.67, 3.147], [1.259, 1.78, 3.147], [0.0, 6.231, 3.147], [-1.259, 5.341, 3.147], [-2.518, 2.67, 3.147], [3.779, 4.45, 4.408], [1.255, 4.452, 4.406], [-0.002, 3.557, 4.407], [-2.52, 3.561, 4.41], [-3.778, 4.456, 4.408], [-1.259, 4.452, 4.409], [2.516, 3.562, 4.408], [0.003, -0.003, 4.407], [-2.518, 2.67, 5.675], [-1.261, 1.782, 5.671], [1.259, 1.784, 5.672], [1.257, 5.346, 5.67], [2.516, 2.671, 5.672], [-0.002, 2.667, 5.673], [-1.261, 5.345, 5.67], [-0.003, 6.23, 5.674], [-2.52, 3.584, 6.908], [-1.256, 4.434, 6.903], [3.777, 4.432, 6.904], [-3.78, 4.438, 6.904], [2.514, 3.581, 6.905], [0.001, 0.02, 6.903], [1.256, 4.436, 6.902], [0.002, 3.58, 6.902], [-2.538, 2.978, 7.826], [2.496, 2.981, 7.826], [-1.242, 5.033, 7.824], [1.257, 1.466, 7.825], [-1.244, 1.472, 7.824], [1.245, 5.027, 7.822], [0.005, 2.988, 7.823], [0.002, 6.549, 7.823], [-1.835, 3.868, 10.688], [3.199, 3.867, 10.728], [0.683, 2.086, 11.119], [0.682, 5.648, 11.119], [-1.836, 2.154, 13.126], [-1.836, 5.579, 13.13], [-4.387, 3.867, 13.453], [0.715, 3.867, 13.453], [-1.836, 3.853, 15.85], [3.199, 3.853, 15.873], [0.681, 2.074, 16.209], [0.681, 5.634, 16.21], [-4.347, 3.854, 18.64], [0.674, 3.854, 18.641], [-1.836, 2.072, 18.294], [-1.836, 5.637, 18.294]]}}, {"contact_face": "(110)", "contact_strains_percent": [-0.7, -0.7], "area_angstrom2": 53.8, "formula": "C180H24Au18Y18", "electron_barrier_eV": 4.3, "hole_barrier_eV": 0.99, "interface_energy_J_per_m2": 0.11, "k_mesh": [4, 4, 1], "largest_force_eV_per_angstrom": 0.143, "relaxation_settled": true, "thickest_mixed_layer_angstrom": 0.0, "contact_atoms": 36, "contact_atoms_over_3.6_angstrom_from_the_semiconductors": 36, "structure_from_the_learned_potential": {"lattice_angstrom": [[5.035, 3.561, 0.0], [-5.035, 7.121, 0.0], [1.589, -2.412, 38.232]], "species": ["Y", "Y", "Y", "Au", "Au", "Au", "Au", "Au", "Au", "Y", "Y", "Y", "H", "H", "H", "H", "H", "H", "H", "H", "H", "H", "H", "H", "C", "C", "C", "C", "C", "C", "C", "C", "C", "C", "C", "C", "C", "C", "C", "C", "C", "C", "C", "C", "C", "C", "C", "C", "C", "C", "C", "C", "C", "C", "C", "C", "C", "C", "C", "C", "C", "C", "C", "C", "C", "C", "C", "C", "C", "C", "C", "C", "C", "C", "C", "C", "C", "C", "C", "C", "C", "C", "C", "C", "C", "C", "C", "C", "C", "C", "C", "C", "C", "C", "C", "C", "C", "C", "C", "C", "C", "C", "C", "C", "C", "C", "C", "C", "C", "C", "C", "C", "C", "C", "C", "C", "C", "C", "C", "C", "C", "C", "C", "C", "C", "C", "C", "C", "C", "C", "C", "C", "C", "C", "C", "C", "C", "C", "C", "C", "C", "C", "C", "C", "C", "C", "C", "C", "C", "C", "C", "C", "C", "C", "C", "C", "C", "C", "C", "C", "C", "C", "C", "C", "C", "C", "C", "C", "C", "C", "C", "C", "C", "C", "C", "C", "C", "C", "C", "C", "C", "C", "C", "C", "C", "C", "C", "C", "C", "C", "C", "C", "C", "C", "C", "C", "C", "C", "C", "C", "C", "C", "C", "C", "H", "H", "H", "H", "H", "H", "H", "H", "H", "H", "H", "H", "Y", "Y", "Y", "Au", "Au", "Au", "Au", "Au", "Au", "Y", "Y", "Y", "Y", "Y", "Y", "Au", "Au", "Au", "Y", "Y", "Y", "Au", "Au", "Au"], "cartesian_positions_angstrom": [[-2.532, 8.583, -15.938], [0.831, 7.388, -15.931], [-0.856, 2.643, -15.928], [-0.028, 10.362, -15.696], [-1.676, 5.61, -15.684], [1.656, 4.427, -15.667], [0.818, 2.045, -13.604], [-0.849, 7.986, -13.604], [2.51, 6.799, -13.586], [-3.374, 6.205, -13.282], [3.339, 3.822, -13.236], [-0.008, 5.019, -13.227], [-1.264, 8.337, -10.329], [3.774, 4.767, -10.335], [-0.012, 6.819, -10.331], [1.244, 4.774, -10.33], [1.256, 1.205, -10.33], [2.511, 3.251, -10.332], [-1.264, 4.763, -10.338], [-0.006, 10.36, -10.335], [1.256, 8.331, -10.328], [2.507, 6.804, -10.332], [-0.004, 3.238, -10.333], [-2.499, 6.82, -10.328], [-1.264, 8.927, -9.409], [-0.012, 6.22, -9.412], [-1.263, 5.36, -9.413], [2.512, 2.654, -9.406], [1.256, 1.798, -9.411], [-3.784, 5.364, -9.403], [-1.263, 1.8, -9.408], [-0.007, 9.777, -9.401], [1.248, 5.372, -9.405], [2.514, 6.215, -9.412], [-2.52, 6.215, -9.408], [-0.004, 2.651, -9.409], [3.774, 4.452, -8.176], [-5.035, 7.131, -8.175], [2.515, 3.566, -8.177], [-1.262, 4.449, -8.183], [-0.003, 7.127, -8.18], [-1.259, 8.015, -8.178], [-3.777, 8.014, -8.176], [-0.003, 3.562, -8.182], [1.254, 4.455, -8.18], [1.256, 8.012, -8.172], [-2.518, 7.128, -8.179], [-2.522, 3.563, -8.179], [-1.261, 5.337, -6.923], [-1.261, 8.905, -6.917], [3.775, 5.341, -6.912], [-0.007, 6.234, -6.921], [-0.001, 9.795, -6.918], [2.513, 2.672, -6.917], [1.256, 1.779, -6.915], [1.253, 5.344, -6.915], [-0.002, 2.671, -6.92], [1.256, 8.902, -6.914], [2.516, 6.231, -6.919], [-2.518, 6.235, -6.916], [-0.006, 7.126, -5.663], [2.515, 3.564, -5.661], [-1.262, 4.448, -5.665], [-5.039, 7.121, -5.66], [-1.264, 8.014, -5.662], [-3.782, 8.011, -5.659], [0.0, 3.56, -5.66], [1.257, 4.453, -5.662], [3.776, 4.449, -5.658], [-2.52, 7.124, -5.656], [1.258, 8.009, -5.66], [-2.522, 3.56, -5.663], [1.259, 1.781, -4.402], [-1.259, 5.339, -4.408], [0.0, 6.229, -4.406], [-3.78, 5.342, -4.406], [1.263, 5.343, -4.407], [-1.258, 1.781, -4.403], [-1.258, 8.905, -4.406], [2.517, 2.67, -4.407], [-2.519, 6.227, -4.401], [0.0, 2.668, -4.404], [-0.002, 9.793, -4.406], [2.522, 6.232, -4.408], [-2.518, 7.121, -3.147], [1.259, 8.011, -3.147], [2.518, 3.561, -3.147], [-3.777, 8.011, -3.147], [0.0, 3.561, -3.147], [3.777, 4.451, -3.147], [0.0, 7.121, -3.147], [-1.259, 4.451, -3.147], [0.0, 0.0, -3.147], [-1.259, 8.011, -3.147], [-2.518, 3.561, -3.147], [1.259, 4.451, -3.147], [-1.259, 8.902, -1.888], [-2.518, 6.231, -1.888], [3.777, 5.341, -1.888], [2.518, 2.67, -1.888], [1.259, 5.341, -1.888], [0.0, 2.67, -1.888], [-3.777, 5.341, -1.888], [0.0, 6.231, -1.888], [1.259, 1.78, -1.888], [0.0, 9.792, -1.888], [-1.259, 5.341, -1.888], [2.518, 6.231, -1.888], [0.0, 0.0, -0.629], [-1.259, 8.011, -0.629], [0.0, 3.561, -0.629], [3.777, 4.451, -0.629], [-2.518, 3.561, -0.629], [1.259, 4.451, -0.629], [-2.518, 7.121, -0.629], [1.259, 8.011, -0.629], [2.518, 3.561, -0.629], [1.259, 0.89, -0.629], [0.0, 7.121, -0.629], [-1.259, 4.451, -0.629], [1.259, 1.78, 0.629], [0.0, 9.792, 0.629], [1.259, 5.341, 0.629], [0.0, 2.67, 0.629], [-1.259, 5.341, 0.629], [2.518, 6.231, 0.629], [-1.259, 8.902, 0.629], [-2.518, 6.231, 0.629], [-1.259, 1.78, 0.629], [2.518, 2.67, 0.629], [-3.777, 5.341, 0.629], [0.0, 6.231, 0.629], [2.518, 3.561, 1.888], [1.259, 0.89, 1.888], [-2.518, 3.561, 1.888], [1.259, 4.451, 1.888], [0.0, 7.121, 1.888], [-1.259, 4.451, 1.888], [0.0, 0.0, 1.888], [-1.259, 8.011, 1.888], [0.0, 3.561, 1.888], [3.777, 4.451, 1.888], [-2.518, 7.121, 1.888], [1.259, 8.011, 1.888], [-1.259, 1.78, 3.147], [2.518, 2.67, 3.147], [-1.259, 5.341, 3.147], [2.518, 6.231, 3.147], [-3.777, 5.341, 3.147], [0.0, 6.231, 3.147], [1.259, 1.78, 3.147], [0.0, 9.792, 3.147], [1.259, 5.341, 3.147], [0.0, 2.67, 3.147], [-1.259, 8.902, 3.147], [-2.518, 6.231, 3.147], [-2.519, 7.123, 4.407], [2.513, 3.564, 4.406], [0.0, 7.124, 4.404], [-2.52, 3.564, 4.403], [-0.004, 3.563, 4.405], [1.258, 8.013, 4.404], [-0.005, 0.002, 4.411], [-3.779, 8.011, 4.409], [3.771, 4.452, 4.407], [1.254, 4.451, 4.402], [-1.263, 4.452, 4.408], [-1.26, 8.012, 4.406], [-3.783, 5.337, 5.665], [-2.525, 6.233, 5.666], [-0.004, 2.673, 5.666], [2.514, 2.673, 5.664], [-0.004, 6.233, 5.662], [2.514, 6.235, 5.662], [-1.264, 5.341, 5.665], [-1.263, 1.781, 5.664], [-0.004, 9.794, 5.672], [1.254, 1.779, 5.669], [-1.263, 8.9, 5.663], [1.256, 5.34, 5.66], [-2.525, 3.568, 6.921], [-2.524, 7.125, 6.928], [-1.265, 4.448, 6.924], [-1.266, 8.012, 6.924], [-0.006, 3.564, 6.927], [-0.008, 7.128, 6.92], [1.251, 8.01, 6.926], [3.77, 4.451, 6.926], [-0.007, 0.008, 6.93], [1.252, 4.448, 6.919], [2.512, 3.567, 6.924], [-3.781, 8.009, 6.931], [-2.529, 6.214, 8.157], [1.254, 5.364, 8.141], [-1.271, 5.361, 8.155], [-1.268, 1.804, 8.151], [-0.011, 9.772, 8.154], [-0.008, 6.212, 8.141], [-1.269, 8.918, 8.159], [1.253, 1.805, 8.154], [2.51, 6.219, 8.15], [2.512, 2.657, 8.153], [-0.006, 2.658, 8.161], [-3.788, 5.36, 8.158], [1.253, 4.754, 9.058], [0.004, 6.82, 9.058], [-0.013, 10.374, 9.076], [-1.268, 4.758, 9.075], [-2.518, 6.808, 9.084], [-1.271, 8.332, 9.082], [-0.006, 3.25, 9.08], [3.77, 4.761, 9.072], [1.252, 8.332, 9.08], [2.514, 3.246, 9.076], [1.25, 1.205, 9.077], [2.505, 6.819, 9.068], [2.466, 4.966, 11.963], [-4.266, 7.324, 11.96], [-0.905, 6.148, 12.018], [-0.057, 3.188, 12.317], [-1.752, 9.109, 12.335], [1.618, 7.931, 12.334], [4.141, 4.366, 14.396], [0.804, 5.549, 14.417], [-2.594, 6.741, 14.426], [1.618, 2.587, 14.655], [-1.731, 3.77, 14.661], [-0.06, 8.522, 14.666], [-0.925, 6.16, 17.147], [2.429, 4.972, 17.148], [-4.282, 7.352, 17.147], [1.59, 7.944, 17.341], [-0.095, 3.193, 17.341], [-1.765, 9.134, 17.335], [-1.761, 3.782, 19.814], [1.598, 2.594, 19.814], [-0.08, 8.535, 19.81], [0.754, 5.56, 19.626], [4.11, 4.376, 19.627], [-2.596, 6.753, 19.622]]}, "structure_relaxed_in_r2scan": {"lattice_angstrom": [[5.035, 3.561, 0.0], [-5.035, 7.121, 0.0], [1.626, -2.439, 38.14]], "species": ["Y", "Y", "Y", "Au", "Au", "Au", "Au", "Au", "Au", "Y", "Y", "Y", "H", "H", "H", "H", "H", "H", "H", "H", "H", "H", "H", "H", "C", "C", "C", "C", "C", "C", "C", "C", "C", "C", "C", "C", "C", "C", "C", "C", "C", "C", "C", "C", "C", "C", "C", "C", "C", "C", "C", "C", "C", "C", "C", "C", "C", "C", "C", "C", "C", "C", "C", "C", "C", "C", "C", "C", "C", "C", "C", "C", "C", "C", "C", "C", "C", "C", "C", "C", "C", "C", "C", "C", "C", "C", "C", "C", "C", "C", "C", "C", "C", "C", "C", "C", "C", "C", "C", "C", "C", "C", "C", "C", "C", "C", "C", "C", "C", "C", "C", "C", "C", "C", "C", "C", "C", "C", "C", "C", "C", "C", "C", "C", "C", "C", "C", "C", "C", "C", "C", "C", "C", "C", "C", "C", "C", "C", "C", "C", "C", "C", "C", "C", "C", "C", "C", "C", "C", "C", "C", "C", "C", "C", "C", "C", "C", "C", "C", "C", "C", "C", "C", "C", "C", "C", "C", "C", "C", "C", "C", "C", "C", "C", "C", "C", "C", "C", "C", "C", "C", "C", "C", "C", "C", "C", "C", "C", "C", "C", "C", "C", "C", "C", "C", "C", "C", "C", "C", "C", "C", "C", "C", "C", "H", "H", "H", "H", "H", "H", "H", "H", "H", "H", "H", "H", "Y", "Y", "Y", "Au", "Au", "Au", "Au", "Au", "Au", "Y", "Y", "Y", "Y", "Y", "Y", "Au", "Au", "Au", "Y", "Y", "Y", "Au", "Au", "Au"], "cartesian_positions_angstrom": [[-2.535, 8.586, -15.942], [0.823, 7.402, -15.942], [-0.855, 2.651, -15.944], [-0.017, 10.366, -15.669], [-1.694, 5.62, -15.672], [1.66, 4.435, -15.671], [0.822, 2.058, -13.583], [-0.857, 7.991, -13.58], [2.506, 6.81, -13.582], [-3.374, 6.21, -13.225], [3.34, 3.837, -13.23], [-0.013, 5.029, -13.235], [-1.265, 8.33, -10.336], [3.784, 4.78, -10.34], [-0.005, 6.805, -10.334], [1.268, 4.768, -10.334], [1.253, 1.22, -10.341], [2.506, 3.24, -10.336], [-1.266, 4.756, -10.328], [-0.004, 10.372, -10.331], [1.253, 8.316, -10.33], [2.518, 6.795, -10.338], [0.003, 3.23, -10.34], [-2.505, 6.814, -10.333], [-1.261, 8.917, -9.413], [-0.0, 6.212, -9.413], [-1.258, 5.36, -9.41], [2.516, 2.648, -9.41], [1.257, 1.796, -9.412], [-3.777, 5.358, -9.414], [-1.26, 1.802, -9.41], [-0.002, 9.771, -9.41], [1.259, 5.362, -9.408], [2.516, 6.214, -9.413], [-2.517, 6.211, -9.414], [-0.0, 2.651, -9.412], [3.776, 4.447, -8.184], [-5.036, 7.123, -8.182], [2.516, 3.565, -8.184], [-1.259, 4.448, -8.182], [-0.002, 7.124, -8.183], [-1.259, 8.009, -8.181], [-3.778, 8.006, -8.182], [-0.001, 3.565, -8.183], [1.257, 4.447, -8.185], [1.257, 8.008, -8.181], [-2.517, 7.125, -8.185], [-2.518, 3.566, -8.183], [-1.259, 5.34, -6.921], [-1.259, 8.901, -6.921], [3.777, 5.34, -6.922], [-0.001, 6.232, -6.922], [-0.001, 9.79, -6.92], [2.518, 2.67, -6.92], [1.259, 1.778, -6.922], [1.258, 5.339, -6.923], [0.001, 2.671, -6.922], [1.257, 8.9, -6.92], [2.517, 6.232, -6.921], [-2.519, 6.231, -6.923], [-0.0, 7.123, -5.664], [2.518, 3.562, -5.663], [-1.259, 4.45, -5.662], [-5.037, 7.12, -5.664], [-1.259, 8.013, -5.665], [-3.778, 8.011, -5.663], [0.0, 3.56, -5.663], [1.258, 4.451, -5.664], [3.777, 4.452, -5.664], [-2.517, 7.122, -5.664], [1.26, 8.012, -5.662], [-2.518, 3.561, -5.661], [1.258, 1.781, -4.406], [-1.259, 5.342, -4.405], [-0.0, 6.231, -4.406], [-3.777, 5.341, -4.405], [1.259, 5.342, -4.407], [-1.259, 1.781, -4.405], [-1.259, 8.902, -4.407], [2.517, 2.669, -4.406], [-2.518, 6.23, -4.405], [0.0, 2.671, -4.404], [0.0, 9.79, -4.406], [2.518, 6.23, -4.405], [-2.518, 7.121, -3.147], [1.259, 8.011, -3.147], [2.518, 3.561, -3.147], [-3.777, 8.011, -3.147], [0.0, 3.561, -3.147], [3.777, 4.451, -3.147], [0.0, 7.121, -3.147], [-1.259, 4.451, -3.147], [0.0, 0.0, -3.147], [-1.259, 8.011, -3.147], [-2.518, 3.561, -3.147], [1.259, 4.451, -3.147], [-1.259, 8.902, -1.888], [-2.518, 6.231, -1.888], [3.777, 5.341, -1.888], [2.518, 2.67, -1.888], [1.259, 5.341, -1.888], [0.0, 2.67, -1.888], [-3.777, 5.341, -1.888], [0.0, 6.231, -1.888], [1.259, 1.78, -1.888], [0.0, 9.792, -1.888], [-1.259, 5.341, -1.888], [2.518, 6.231, -1.888], [0.0, 0.0, -0.629], [-1.259, 8.011, -0.629], [0.0, 3.561, -0.629], [3.777, 4.451, -0.629], [-2.518, 3.561, -0.629], [1.259, 4.451, -0.629], [-2.518, 7.121, -0.629], [1.259, 8.011, -0.629], [2.518, 3.561, -0.629], [1.259, 0.89, -0.629], [0.0, 7.121, -0.629], [-1.259, 4.451, -0.629], [1.259, 1.78, 0.629], [0.0, 9.792, 0.629], [1.259, 5.341, 0.629], [0.0, 2.67, 0.629], [-1.259, 5.341, 0.629], [2.518, 6.231, 0.629], [-1.259, 8.902, 0.629], [-2.518, 6.231, 0.629], [-1.259, 1.78, 0.629], [2.518, 2.67, 0.629], [-3.777, 5.341, 0.629], [0.0, 6.231, 0.629], [2.518, 3.561, 1.888], [1.259, 0.89, 1.888], [-2.518, 3.561, 1.888], [1.259, 4.451, 1.888], [0.0, 7.121, 1.888], [-1.259, 4.451, 1.888], [0.0, 0.0, 1.888], [-1.259, 8.011, 1.888], [0.0, 3.561, 1.888], [3.777, 4.451, 1.888], [-2.518, 7.121, 1.888], [1.259, 8.011, 1.888], [-1.259, 1.78, 3.147], [2.518, 2.67, 3.147], [-1.259, 5.341, 3.147], [2.518, 6.231, 3.147], [-3.777, 5.341, 3.147], [0.0, 6.231, 3.147], [1.259, 1.78, 3.147], [0.0, 9.792, 3.147], [1.259, 5.341, 3.147], [0.0, 2.67, 3.147], [-1.259, 8.902, 3.147], [-2.518, 6.231, 3.147], [-2.517, 7.12, 4.409], [2.519, 3.559, 4.408], [0.002, 7.12, 4.407], [-2.516, 3.56, 4.408], [0.0, 3.56, 4.406], [1.26, 8.011, 4.407], [0.001, -0.002, 4.409], [-3.776, 8.012, 4.41], [3.779, 4.451, 4.408], [1.26, 4.451, 4.408], [-1.258, 4.452, 4.407], [-1.257, 8.012, 4.409], [-3.775, 5.338, 5.667], [-2.516, 6.231, 5.669], [0.002, 2.674, 5.668], [2.52, 2.672, 5.669], [0.001, 6.231, 5.667], [2.519, 6.233, 5.669], [-1.258, 5.337, 5.669], [-1.257, 1.779, 5.669], [0.003, 9.791, 5.668], [1.261, 1.78, 5.67], [-1.258, 8.899, 5.67], [1.261, 5.338, 5.669], [-2.516, 3.564, 6.931], [-2.515, 7.123, 6.932], [-1.258, 4.446, 6.93], [-1.257, 8.006, 6.932], [0.001, 3.565, 6.93], [0.002, 7.123, 6.928], [1.261, 8.006, 6.928], [3.777, 4.448, 6.932], [0.001, 0.003, 6.932], [1.26, 4.448, 6.93], [2.519, 3.564, 6.931], [-3.774, 8.008, 6.932], [-2.516, 6.207, 8.157], [1.262, 5.36, 8.158], [-1.256, 5.358, 8.16], [-1.258, 1.804, 8.156], [0.003, 9.766, 8.157], [0.003, 6.211, 8.159], [-1.257, 8.918, 8.159], [1.261, 1.802, 8.158], [2.519, 6.215, 8.161], [2.521, 2.65, 8.158], [0.002, 2.653, 8.161], [-3.774, 5.352, 8.161], [1.252, 4.76, 9.078], [0.015, 6.814, 9.077], [-0.009, 10.363, 9.08], [-1.263, 4.757, 9.078], [-2.521, 6.808, 9.077], [-1.256, 8.335, 9.084], [0.004, 3.234, 9.086], [3.787, 4.772, 9.081], [1.263, 8.324, 9.082], [2.52, 3.23, 9.086], [1.274, 1.215, 9.084], [2.516, 6.812, 9.079], [2.463, 4.958, 11.986], [-4.256, 7.328, 11.985], [-0.9, 6.14, 11.985], [-0.055, 3.178, 12.339], [-1.739, 9.108, 12.34], [1.618, 7.921, 12.338], [4.141, 4.363, 14.426], [0.785, 5.549, 14.428], [-2.576, 6.736, 14.428], [1.622, 2.583, 14.701], [-1.735, 3.77, 14.701], [-0.058, 8.516, 14.7], [-0.904, 6.147, 17.114], [2.453, 4.96, 17.115], [-4.262, 7.334, 17.115], [1.613, 7.928, 17.338], [-0.067, 3.182, 17.341], [-1.744, 9.114, 17.34], [-1.744, 3.773, 19.785], [1.614, 2.586, 19.784], [-0.065, 8.52, 19.785], [0.773, 5.551, 19.562], [4.132, 4.367, 19.561], [-2.581, 6.739, 19.56]]}}, {"contact_face": "(100)", "contact_strains_percent": [-0.7, -6.3], "area_angstrom2": 35.9, "formula": "C112H16Au12Y9", "electron_barrier_eV": 4.88, "hole_barrier_eV": 0.42, "interface_energy_J_per_m2": 0.3, "rough_electron_barriers_at_the_semiconductors_upper_and_lower_faces_from_the_field_in_its_middle_eV": [4.95, 4.8], "k_mesh": [6, 4, 1], "largest_force_eV_per_angstrom": 0.207, "relaxation_settled": true, "thickest_mixed_layer_angstrom": 0.0, "contact_atoms": 21, "contact_atoms_over_3.6_angstrom_from_the_semiconductors": 17, "structure_from_the_learned_potential": {"lattice_angstrom": [[-5.035, 0.0, 0.0], [-2.518, -7.121, 0.0], [-2.636, -3.163, 34.125]], "species": ["Y", "Y", "Y", "Au", "Au", "Au", "H", "H", "H", "H", "H", "H", "H", "H", "C", "C", "C", "C", "C", "C", "C", "C", "C", "C", "C", "C", "C", "C", "C", "C", "C", "C", "C", "C", "C", "C", "C", "C", "C", "C", "C", "C", "C", "C", "C", "C", "C", "C", "C", "C", "C", "C", "C", "C", "C", "C", "C", "C", "C", "C", "C", "C", "C", "C", "C", "C", "C", "C", "C", "C", "C", "C", "C", "C", "C", "C", "C", "C", "C", "C", "C", "C", "C", "C", "C", "C", "C", "C", "C", "C", "C", "C", "C", "C", "C", "C", "C", "C", "C", "C", "C", "C", "C", "C", "C", "C", "C", "C", "C", "C", "C", "C", "C", "C", "C", "C", "C", "C", "C", "C", "C", "C", "C", "C", "C", "C", "H", "H", "H", "H", "H", "H", "H", "H", "Au", "Au", "Au", "Y", "Y", "Y", "Au", "Au", "Au", "Y", "Y", "Y", "Au", "Au", "Au"], "cartesian_positions_angstrom": [[-3.716, -3.61, -14.563], [-1.199, -1.236, -14.548], [-6.235, -5.994, -14.552], [-6.231, -3.612, -12.874], [-3.721, -5.966, -12.866], [-3.717, -1.257, -12.855], [-5.03, -3.876, -10.323], [-6.292, -5.902, -10.34], [-5.035, -0.321, -10.32], [-2.533, -3.878, -10.325], [-1.274, -2.331, -10.343], [-3.785, -2.355, -10.324], [-2.521, -0.316, -10.326], [-3.773, -5.921, -10.324], [-5.045, -0.914, -9.401], [-5.037, -4.477, -9.406], [-6.298, -5.323, -9.409], [-2.523, -4.474, -9.406], [-1.268, -1.76, -9.408], [-2.523, -0.912, -9.409], [-3.779, -5.325, -9.404], [-3.783, -1.759, -9.404], [-5.041, -3.562, -8.178], [-6.3, -6.233, -8.178], [-7.558, -7.119, -8.173], [-3.782, -2.674, -8.177], [-2.519, -3.557, -8.179], [-1.26, -2.669, -8.179], [-3.781, -6.234, -8.177], [-5.041, -7.118, -8.18], [-1.26, -1.782, -6.919], [-6.302, -5.341, -6.919], [-3.778, -1.78, -6.918], [-5.041, -4.456, -6.917], [-3.782, -5.345, -6.919], [-2.526, -4.452, -6.918], [-5.037, -0.892, -6.917], [-2.519, -0.89, -6.92], [-1.262, -2.67, -5.662], [-2.52, -3.562, -5.659], [-6.299, -6.231, -5.662], [-5.04, -3.564, -5.659], [-3.78, -2.672, -5.663], [-3.778, -6.231, -5.659], [-5.039, -7.122, -5.66], [-7.556, -7.124, -5.661], [-5.037, -4.454, -4.401], [-2.518, -4.452, -4.403], [-5.039, -0.89, -4.404], [-2.522, -0.893, -4.404], [-1.26, -1.779, -4.404], [-6.296, -5.34, -4.405], [-3.782, -1.78, -4.405], [-3.776, -5.338, -4.404], [-5.036, -3.561, -3.147], [-6.294, -6.231, -3.147], [-2.518, -3.561, -3.147], [-3.777, -6.231, -3.147], [-2.518, 0.0, -3.147], [-3.777, -2.67, -3.147], [0.0, 0.0, -3.147], [-1.259, -2.67, -3.147], [-3.777, -1.78, -1.888], [-5.036, -4.451, -1.888], [-1.259, -1.78, -1.888], [-2.518, -4.451, -1.888], [-3.777, -5.341, -1.888], [-2.518, -0.89, -1.888], [-6.294, -5.341, -1.888], [-5.036, -0.89, -1.888], [-2.518, 0.0, -0.629], [-3.777, -2.67, -0.629], [0.0, 0.0, -0.629], [-1.259, -2.67, -0.629], [-2.518, -3.561, -0.629], [-3.777, -6.231, -0.629], [-5.036, -3.561, -0.629], [-6.294, -6.231, -0.629], [-3.777, -5.341, 0.629], [-2.518, -0.89, 0.629], [-6.294, -5.341, 0.629], [-5.036, -0.89, 0.629], [-1.259, -1.78, 0.629], [-2.518, -4.451, 0.629], [-3.777, -1.78, 0.629], [-5.036, -4.451, 0.629], [-2.518, -3.561, 1.888], [-3.777, -6.231, 1.888], [-5.036, -3.561, 1.888], [-6.294, -6.231, 1.888], [0.0, 0.0, 1.888], [-1.259, -2.67, 1.888], [-2.518, 0.0, 1.888], [-3.777, -2.67, 1.888], [-1.259, -1.78, 3.147], [-2.518, -4.451, 3.147], [-3.777, -1.78, 3.147], [-5.036, -4.451, 3.147], [-6.294, -5.341, 3.147], [-5.036, -0.89, 3.147], [-3.777, -5.341, 3.147], [-2.518, -0.89, 3.147], [-5.035, -3.563, 4.411], [-5.04, -7.124, 4.407], [-7.557, -7.123, 4.408], [-3.782, -6.231, 4.406], [-6.298, -6.23, 4.404], [-3.777, -2.669, 4.406], [-2.52, -3.561, 4.405], [-1.26, -2.672, 4.409], [-5.043, -4.46, 5.668], [-3.782, -1.776, 5.664], [-2.522, -0.895, 5.667], [-5.041, -0.896, 5.664], [-3.782, -5.337, 5.665], [-2.525, -4.456, 5.664], [-1.264, -1.777, 5.669], [-6.304, -5.337, 5.664], [-3.786, -2.692, 6.887], [-5.042, -7.1, 6.894], [-2.522, -7.099, 6.886], [-1.268, -2.69, 6.898], [-3.781, -6.247, 6.893], [-5.044, -3.545, 6.894], [-6.3, -6.246, 6.894], [-2.527, -3.545, 6.892], [-3.785, -2.088, 7.802], [-5.042, -0.569, 7.806], [-2.521, -0.579, 7.809], [-3.781, -5.65, 7.813], [-5.038, -4.139, 7.815], [-1.263, -2.094, 7.818], [-2.53, -4.145, 7.81], [-6.297, -5.654, 7.816], [-3.834, -6.757, 10.345], [-3.83, -2.044, 10.357], [-6.355, -4.407, 10.363], [-6.348, -6.782, 12.035], [-1.312, -2.025, 12.036], [-3.831, -4.407, 12.047], [-3.829, -2.03, 14.001], [-3.83, -6.777, 13.999], [-6.348, -4.399, 13.992], [-1.311, -2.031, 15.804], [-6.347, -6.778, 15.8], [-3.829, -4.406, 15.809], [-3.831, -2.028, 17.612], [-3.832, -6.778, 17.621], [-6.349, -4.401, 17.612]]}, "structure_relaxed_in_r2scan": {"lattice_angstrom": [[-5.035, 0.0, 0.0], [-2.518, -7.121, 0.0], [-2.635, -3.179, 34.277]], "species": ["Y", "Y", "Y", "Au", "Au", "Au", "H", "H", "H", "H", "H", "H", "H", "H", "C", "C", "C", "C", "C", "C", "C", "C", "C", "C", "C", "C", "C", "C", "C", "C", "C", "C", "C", "C", "C", "C", "C", "C", "C", "C", "C", "C", "C", "C", "C", "C", "C", "C", "C", "C", "C", "C", "C", "C", "C", "C", "C", "C", "C", "C", "C", "C", "C", "C", "C", "C", "C", "C", "C", "C", "C", "C", "C", "C", "C", "C", "C", "C", "C", "C", "C", "C", "C", "C", "C", "C", "C", "C", "C", "C", "C", "C", "C", "C", "C", "C", "C", "C", "C", "C", "C", "C", "C", "C", "C", "C", "C", "C", "C", "C", "C", "C", "C", "C", "C", "C", "C", "C", "C", "C", "C", "C", "C", "C", "C", "C", "H", "H", "H", "H", "H", "H", "H", "H", "Au", "Au", "Au", "Y", "Y", "Y", "Au", "Au", "Au", "Y", "Y", "Y", "Au", "Au", "Au"], "cartesian_positions_angstrom": [[-3.718, -3.598, -14.6], [-1.201, -1.222, -14.6], [-6.236, -5.968, -14.596], [-6.237, -3.59, -12.906], [-3.717, -5.975, -12.91], [-3.72, -1.223, -12.917], [-5.037, -3.876, -10.332], [-6.296, -5.908, -10.336], [-5.037, -0.314, -10.334], [-2.52, -3.879, -10.332], [-1.261, -2.345, -10.335], [-3.78, -2.354, -10.326], [-2.519, -0.315, -10.335], [-3.778, -5.914, -10.327], [-5.038, -0.907, -9.414], [-5.038, -4.468, -9.411], [-6.296, -5.322, -9.413], [-2.52, -4.469, -9.411], [-1.261, -1.758, -9.411], [-2.52, -0.908, -9.415], [-3.779, -5.319, -9.405], [-3.779, -1.76, -9.406], [-5.038, -3.559, -8.179], [-6.296, -6.235, -8.184], [-7.555, -7.119, -8.182], [-3.778, -2.678, -8.181], [-2.518, -3.56, -8.179], [-1.261, -2.673, -8.184], [-3.778, -6.236, -8.181], [-5.038, -7.119, -8.185], [-1.26, -1.782, -6.921], [-6.297, -5.341, -6.922], [-3.778, -1.78, -6.923], [-5.037, -4.452, -6.919], [-3.777, -5.341, -6.92], [-2.52, -4.449, -6.915], [-5.038, -0.889, -6.92], [-2.519, -0.889, -6.922], [-1.259, -2.666, -5.659], [-2.517, -3.556, -5.659], [-6.296, -6.232, -5.665], [-5.037, -3.56, -5.663], [-3.78, -2.668, -5.663], [-3.779, -6.23, -5.662], [-5.036, -7.122, -5.663], [-7.555, -7.121, -5.662], [-5.038, -4.45, -4.406], [-2.517, -4.451, -4.406], [-5.035, -0.889, -4.405], [-2.521, -0.888, -4.405], [-1.26, -1.776, -4.402], [-6.294, -5.342, -4.406], [-3.776, -1.78, -4.403], [-3.777, -5.338, -4.404], [-5.036, -3.561, -3.147], [-6.294, -6.231, -3.147], [-2.518, -3.561, -3.147], [-3.777, -6.231, -3.147], [-2.518, 0.0, -3.147], [-3.777, -2.67, -3.147], [0.0, 0.0, -3.147], [-1.259, -2.67, -3.147], [-3.777, -1.78, -1.888], [-5.036, -4.451, -1.888], [-1.259, -1.78, -1.888], [-2.518, -4.451, -1.888], [-3.777, -5.341, -1.888], [-2.518, -0.89, -1.888], [-6.294, -5.341, -1.888], [-5.036, -0.89, -1.888], [-2.518, 0.0, -0.629], [-3.777, -2.67, -0.629], [0.0, 0.0, -0.629], [-1.259, -2.67, -0.629], [-2.518, -3.561, -0.629], [-3.777, -6.231, -0.629], [-5.036, -3.561, -0.629], [-6.294, -6.231, -0.629], [-3.777, -5.341, 0.629], [-2.518, -0.89, 0.629], [-6.294, -5.341, 0.629], [-5.036, -0.89, 0.629], [-1.259, -1.78, 0.629], [-2.518, -4.451, 0.629], [-3.777, -1.78, 0.629], [-5.036, -4.451, 0.629], [-2.518, -3.561, 1.888], [-3.777, -6.231, 1.888], [-5.036, -3.561, 1.888], [-6.294, -6.231, 1.888], [0.0, 0.0, 1.888], [-1.259, -2.67, 1.888], [-2.518, 0.0, 1.888], [-3.777, -2.67, 1.888], [-1.259, -1.78, 3.147], [-2.518, -4.451, 3.147], [-3.777, -1.78, 3.147], [-5.036, -4.451, 3.147], [-6.294, -5.341, 3.147], [-5.036, -0.89, 3.147], [-3.777, -5.341, 3.147], [-2.518, -0.89, 3.147], [-5.035, -3.562, 4.406], [-5.034, -7.124, 4.407], [-7.552, -7.123, 4.406], [-3.776, -6.23, 4.406], [-6.293, -6.23, 4.405], [-3.777, -2.671, 4.404], [-2.517, -3.563, 4.406], [-1.259, -2.669, 4.405], [-5.034, -4.454, 5.669], [-3.778, -1.778, 5.666], [-2.519, -0.894, 5.67], [-5.038, -0.895, 5.667], [-3.776, -5.339, 5.669], [-2.518, -4.455, 5.669], [-1.261, -1.78, 5.67], [-6.293, -5.339, 5.668], [-3.777, -2.69, 6.895], [-5.035, -7.101, 6.899], [-2.516, -7.102, 6.896], [-1.26, -2.691, 6.901], [-3.775, -6.25, 6.899], [-5.035, -3.542, 6.899], [-6.294, -6.251, 6.899], [-2.52, -3.542, 6.898], [-3.778, -2.098, 7.82], [-5.035, -0.569, 7.818], [-2.515, -0.568, 7.822], [-3.775, -5.661, 7.822], [-5.032, -4.131, 7.821], [-1.258, -2.102, 7.822], [-2.521, -4.13, 7.821], [-6.294, -5.664, 7.824], [-3.83, -6.78, 10.395], [-3.832, -2.022, 10.388], [-6.347, -4.41, 10.383], [-6.348, -6.777, 12.077], [-1.313, -2.033, 12.073], [-3.831, -4.402, 12.073], [-3.831, -2.031, 14.057], [-3.829, -6.777, 14.056], [-6.354, -4.401, 14.054], [-1.314, -2.028, 15.874], [-6.349, -6.776, 15.873], [-3.834, -4.404, 15.874], [-3.832, -2.028, 17.69], [-3.83, -6.777, 17.694], [-6.354, -4.401, 17.691]]}}], "notes_on_the_results": {"notes": ["at hole barriers under 0.59 eV the Fermi level is inside r²SCAN's own valence band, whose holes may hold the barrier up", "the search could add or remove atoms at the chemical potentials given, as if from a reservoir, and the interface energy includes what that gained; had the two crystals been their only source, with pure elements left over, the same cells would give 0.39 J/m², or less if those elements reacted in turn"]}, "run_times": ["structure search with the learned potential PET-MAD, 3 runs (144 to 240 atoms): 916 to 1,411 s each on 16 vCPUs (AMD EPYC).", "r²SCAN relaxation in our DFT code, 3 runs (144 to 240 atoms): 72 to 306 s each on 16 vCPUs (AMD EPYC, Intel Xeon).", "r²SCAN single point in our DFT code, 3 runs (144 to 240 atoms): 189 to 1,152 s each on 16 vCPUs (AMD EPYC, Intel Xeon)."]}